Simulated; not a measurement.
{"formula": "LiBiCu2O4", "space_group": "P4/nmm", "property": "refractive index and optical absorption", "method": {"name": "r²SCAN by independent particles, moved to HSE06's gap, without excitons, local fields, phonons or spin–orbit coupling", "program": "dft", "known_error": "We have no test on magnets, and in our tests on 54 other crystals with direct gaps over 1.2 eV, it missed the refractive index measured below the gap by 3% on average."}, "notes": ["The onsets share the error of HSE06's gap. In our tests on nine magnetic oxides of copper, HSE06's gap was always wider than the measured one, by 1.4 eV on average.", "Coordinates of k are in the reciprocal axes of the conventional cell.", "The remaining notes are on the crystal's structure and ground state.", "r²SCAN binds monovalent Cu in oxides too weakly against divalent Cu and the metal, by about 0.1 eV for each Cu atom in our test against measurement. So it makes Cu₂O unstable against CuO and Cu, though the real one is stable.", "r²SCAN can choose the wrong magnetic order, or give one to a crystal that really has none."], "caution": "Some of these results are doubtful; see the notes after them.", "structure": {"origin_choice": 2, "cell": {"a": 6.765, "c": 4.356}, "sites": [["Li", "2a", 0.75, 0.25, 0], ["Bi", "2c", 0.25, 0.25, 0.0256], ["Cu", "4e", 0, 0, 0.5], ["O", "8i", 0.25, 0.524, 0.2839]], "relaxed_in": "r²SCAN", "starting_structure": "a calculated one from the Materials Project"}, "values": {"refractive_index_at_long_wavelengths": 2.28, "electronic_permittivity": 5.2, "refractive_index_at_589_nm": 2.41, "refractive_index_at_589_nm_by_polarisation": {"across c": 2.51, "along c": 2.21}, "birefringence_at_long_wavelengths": 0.261, "birefringence_at_589_nm": 0.349, "abbe_number": 11, "onset_of_direct_absorption_at_1_per_μm_eV": 3.06, "onset_above_band_gap_eV": 0.17, "onset_of_direct_absorption_at_10_per_μm_eV": 3.11, "direct_absorption_at_589_nm_per_μm": 0, "efficiency_of_an_ideal_solar_cell_0.5_μm_thick_by_direct_absorption_percent": 3.6}, "ground_state": {"method": "r²SCAN", "program": "dft", "energy_above_hull_meV_per_atom": 8, "magnetic_order": "antiferromagnetic"}, "notes_on_the_results": {"notes": ["Every transition is moved up by 2.16 eV, which makes the least direct gap 3.06 eV, as in HSE06. The band gap in HSE06 is 2.90 eV, and without phonons nothing is absorbed between the two.", "The transition across r²SCAN's least direct gap, at a point near k = (0.4, 0, 0.3), is weak: its Kane energy 2|p|²/m is 0.07 eV, as a mean over polarisations (0.10 across c and 0.00 along c). No transition at that point up to 3.0 eV higher has a mean Kane energy of 1 eV. But absorption is strong just above that gap, so the transition across the least direct gap doesn't describe the edge.", "The polarisations' onsets lie close together: their spread, from where one reaches 1 per μm to where all do, is 0.05 eV.", "Up to 10 eV, the mean ε₂, smoothed by 0.1 eV, has peaks of 6.2 at 3.8 eV and 7.9 at 7.4 eV.", "Sunlight (AM1.5G) offers 2.5 mA/cm² above the band gap of 2.90 eV, of which a film 500 nm thick on a mirror, with no reflection at its front, absorbs 1.5 by direct transitions. With only the radiative loss of a perfect absorber with that gap, a film's efficiency would be 3.6%. That is as uncertain as the absorption near the edge.", "The shift exceeds the gap that it corrects, so the strength of the absorption near the edge is uncertain. Where that absorption is strong, the index is uncertain too, even at long wavelengths. In a magnet one shift for all transitions is crude, and those within an ion's own shell, which colour many such crystals, are missing. Its magnetic order, with its orbitals, has less symmetry than the given structure, and so adds to any difference between polarisations. Domains, or warmth, would average that part out. If p, d or f levels of Bi form a band edge, spin–orbit coupling mixes them, which can brighten a weak or forbidden transition, though not one that parity forbids.", "The order of its spins splits polarisations that the given structure makes alike, so the spread of the onsets is unsure, and the birefringence may owe something to that order.", "The remaining notes are on the crystal's structure and ground state.", "In its magnetic order, a distortion strains the crystal by up to 2.6% and shifts atoms by up to 0.08 Å, which is averaged out in the structure that is given.", "Without a U, the gap in r²SCAN of a compound with moments on an open d shell can be several times too narrow."]}, "run_times": {"this_property": ["HSE06 single point with band energies (16 atoms, 54 k-points, bands at 9 k-points, spin-polarised): 58 s on 16 vCPUs (Intel Xeon).", "r²SCAN single point with independent-particle optics (16 atoms, 192 k-points, 96-point k-mesh for the optics, 125 bands, k·p interpolation between the k-points, spin-polarised): 96 s on 16 vCPUs (Intel Xeon).", "r²SCAN single point with independent-particle optics (16 atoms, 192 k-points, 1 k-point for the optics, 21 empty bands, spin-polarised): 35 s on 16 vCPUs (AMD EPYC).", "Together these used 50 vCPU-minutes."]}}